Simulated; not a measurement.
{"formula": "C2H24Co2N22O8", "space_group": "P-1", "property": "Bader charges", "method": {"name": "r²SCAN+rVV10, with Bader's analysis of the density", "program": "our DFT code", "known_error": "In our tests on over 100 crystals, our DFT code's and VASP's mean charges of an element differed by 0.01 e in the median, and by about 0.3 e at most, in perchlorates, where our DFT code's match a calculation with all the electrons."}, "notes": ["Sites are numbered by element in the order of the structure's list, and are given only where an element's atoms differ by 0.05 e or more.", "A Bader charge is not an oxidation state: in a salt it's usually smaller, and in an alloy it also counts how the atoms share the space.", "Our own script averages the atoms' charges, and gives any maximum of the density on a bond between two like atoms of a non-metal or metalloid to those atoms.", "The remaining notes are on the crystal's structure and ground state.", "In a crystal of molecules, the gap in r²SCAN+rVV10 was typically 35 to 45% narrower than by G₀W₀ in our tests."], "values": {"mean_charges_e": {"Co": 1.29, "C": 1.47, "O": -0.57, "N": -0.53, "H": 0.45}, "charges_of_unlike_sites_e": {"N1": -1.14, "N2": -1.14, "N3": 0.46, "N4": 0.45, "N5": -1.12, "N6": -1.11, "N7": -0.71, "N8": -0.72, "N9": -0.16, "N10": -0.16, "N11": -0.53}, "mean_basin_volumes_Å3": {"Co": 7.6, "C": 5.8, "O": 15.0, "N": 12.0, "H": 3.0}}, "structure": {"cell": {"a": 7.078, "b": 7.197, "c": 10.091, "alpha": 96.49, "beta": 106.57, "gamma": 94.27}, "sites": [["Co", "2i", 0.0294, 0.2545, 0.2546], ["C", "2i", 0.4552, 0.3407, 0.8487], ["O", "2i", 0.045, 0.7117, 0.4909], ["O", "2i", 0.0808, 0.2047, 0.9941], ["O", "2i", 0.2793, 0.6301, 0.6539], ["O", "2i", 0.335, 0.1485, 0.1539], ["N", "2i", 0.0092, 0.5018, 0.8071], ["N", "2i", 0.0819, 0.0168, 0.3252], ["N", "2i", 0.116, 0.6896, 0.6144], ["N", "2i", 0.1655, 0.1964, 0.1186], ["N", "2i", 0.2184, 0.8566, 0.8832], ["N", "2i", 0.2779, 0.3675, 0.3919], ["N", "2i", 0.305, 0.2293, 0.7549], ["N", "2i", 0.3748, 0.6699, 0.1841], ["N", "2i", 0.3842, 0.1487, 0.6621], ["N", "2i", 0.4235, 0.7898, 0.3015], ["N", "2i", 0.4223, 0.4567, 0.9566], ["H", "2i", 0.0392, 0.0831, 0.7087], ["H", "2i", 0.0267, 0.4088, 0.7287], ["H", "2i", 0.1115, 0.5526, 0.1666], ["H", "2i", 0.1334, 0.5007, 0.8893], ["H", "2i", 0.12, 0.0368, 0.4317], ["H", "2i", 0.1987, 0.9589, 0.302], ["H", "2i", 0.226, 0.8092, 0.9759], ["H", "2i", 0.2261, 0.9997, 0.9031], ["H", "2i", 0.2916, 0.3175, 0.4845], ["H", "2i", 0.2858, 0.5103, 0.4132], ["H", "2i", 0.3387, 0.822, 0.8532], ["H", "2i", 0.396, 0.3336, 0.3586]], "relaxed_in": "r²SCAN+rVV10", "starting_structure": "a measured one from the Crystallography Open Database"}, "ground_state": {"method": "r²SCAN+rVV10", "program": "our DFT code", "energy_above_hull_meV_per_atom": 255, "magnetic_order": "none"}, "run_times": {"this_property": ["Our DFT code, r²SCAN+rVV10 single point with Bader charges (58 atoms, 96 k-points): 26 s on 16 vCPUs (AMD EPYC)."]}}